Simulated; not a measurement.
{"formula": "Ta6Nb5Ir", "space_group": "Immm", "property": "Mössbauer parameters", "of": {"nucleus": "193Ir"}, "method": {"name": "r²SCAN", "program": "our DFT code", "known_error": "In our tests its isomer shifts missed 7 measured ones by 0.12 mm/s on average, of a range of 2.5, but none was in an alloy."}, "notes": ["The parameters are for atoms at rest. They are calculated with harder PAW data than usual. Velocities are for the γ ray of 73 keV. The splitting has the sign of eQVzz, for the ground level's tabulated quadrupole moment Q of +751 mb (Stone, IAEA, INDC(NDS)-0833, 2021).", "The isomer shift is against Ir metal, from the density at the nucleus by a straight line that is fitted to the measured shifts of 7 sites. So few sites make the known error itself unsure, and five of them are complex ions, which we calculated in salts of our own choice. We have compared this nucleus's splitting with measurement in only one oxide, where they agreed.", "Spin–orbit coupling is left out, which can move the gradients at and beside Ta and Ir. In our tests it moved some heavy elements' by next to nothing, and Bi's in Bi₂Se₃ by over half.", "In our repeats, our DFT code's and VASP's largest splittings of this nucleus differed by over a quarter in 8 of 34 crystals."], "caution": "Some of these results are doubtful; see the notes after them.", "values": {"sites": {"Ir": {"isomer_shift_mm_per_s": 1.15}}}, "structure": {"cell": {"a": 4.656, "b": 6.558, "c": 13.797}, "sites": [["Ta", "4g", 0, 0.2536, 0], ["Ta", "8l", 0, 0.2481, 0.335], ["Nb", "2b", 0, 0.5, 0.5], ["Nb", "4i", 0, 0, 0.1649], ["Nb", "4j", 0.5, 0, 0.3335], ["Ir", "2c", 0.5, 0.5, 0]], "relaxed_in": "r²SCAN", "starting_structure": "a calculated one from the Alexandria database"}, "ground_state": {"method": "r²SCAN", "program": "our DFT code", "energy_above_hull_meV_per_atom": 10, "magnetic_order": "none"}, "notes_on_the_results": {"notes": ["At Ir, a coarser mesh of k-points changes the quadrupole splitting by 0.07 mm/s.", "So its gradient, in 10²¹ V/m², isn't given as a value: Vzz = +0.70 along c and η = 0.61.", "By Löwdin's projections, Ir's d orbitals hold 7.81 electrons, and dxy + dx²−y² − (dxz + dyz)/2 − dz² is −0.01, with z along the axis of Vzz. These counts move charge from anions to cations, so they compare only between sites with like neighbours, and to about 0.03 electron. A positive imbalance makes Vzz more positive, but uneven p orbitals, which aren't counted, often outweigh it."]}, "run_times": {"this_property": ["Our DFT code, r²SCAN single point with electric field gradients, 2 runs (12 atoms, 800 eV cutoff): 40 s (432 k-points) and 77 s (960 k-points) on 16 vCPUs (AMD EPYC).", "Our DFT code, r²SCAN single point (12 atoms, 432 k-points): 11 s on 16 vCPUs (AMD EPYC).", "Together these used 34 vCPU-minutes."]}}